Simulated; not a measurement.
{"formula": "CrMoO4Cl", "space_group": "C2/m", "property": "magnetic ordering temperature, exchange couplings and magnons", "method": {"name": "r²SCAN+U (U = 1 eV on Cr and 2.7 eV on Mo) fit to collinear orders' energies, with a classical Monte Carlo", "program": "The DFT code and UppASD 6.0.2", "known_error": "On oxides and fluorides with a U it was mostly too low, and came within a quarter of the measured ordering temperature for 7 of 9 in our first test but only 1 of 11 in a second, where it gave 0.1 to 2 times the measured one, and it was far too high for a ferromagnetic iodide."}, "notes": ["The couplings are from the energies of collinear orders, with the relaxed crystal held. 16 runs were made, in cells of up to 28 atoms. The k-meshes have 24 to 48 points.", "The magnons are from linear spin-wave theory without anisotropy.", "The Curie–Weiss temperature is much rougher than an ordering temperature, and can have the wrong sign where couplings compete.", "A coupling's neighbours are the number of such pairs that an atom of its first site has, on average.", "With the same couplings, quantum spins S would have mean-field and Curie–Weiss temperatures (S + 1)/S times as large as these classical ones.", "With a U the couplings and magnons may still be too strong. Classical spins order too low, which can hide that in the temperature.", "The remaining notes are on the crystal's structure and ground state.", "In our tests on oxides, the gap in r²SCAN with a U missed measured ones by 0.5 eV on average, and was about as often too wide as too narrow.", "r²SCAN+U can choose the wrong magnetic order, or give one to a crystal that really has none."], "structure": {"cell": {"a": 8.855, "b": 6.736, "c": 8.822, "beta": 119.07}, "sites": [["Cr", "4i", 0.0432, 0, 0.216], ["Mo", "4i", 0.3098, 0, 0.6746], ["O", "4i", 0.1214, 0, 0.6951], ["O", "4i", 0.2457, 0, 0.4501], ["O", "8j", 0.0612, 0.2897, 0.2261], ["Cl", "4i", 0.2005, 0, 0.0647]], "relaxed_in": "r²SCAN+U (U = 1 eV on Cr and 2.7 eV on Mo)", "starting_structure": "a calculated one from the Alexandria database"}, "values": {"neel_temperature_K": null, "mean_field_temperature_K": 39, "curie_weiss_temperature_K": 6.5, "model_keeps_the_order": true, "magnon_bandwidth_meV": 12, "fastest_magnon_speed_km_per_s": 2.7, "slowest_magnon_speed_km_per_s": 0.06, "mean_spins_with_what_they_induce_μB": {"Cr": 3.0}, "chief_couplings": [{"pair": "Cr–Cr", "distance_Å": 3.5, "neighbours": 1, "spins": "parallel", "J_meV": 5.77}, {"pair": "Cr–Cr", "distance_Å": 5.42, "neighbours": 1, "spins": "parallel", "J_meV": 1.01}, {"pair": "Cr–Cr", "distance_Å": 5.56, "neighbours": 4, "spins": "half opposed", "J_meV": 0.15}, {"pair": "Cr–Cr", "distance_Å": 5.66, "neighbours": 2, "spins": "half opposed", "J_meV": -1.28}, {"pair": "Cr–Cr", "distance_Å": 5.8, "neighbours": 2, "spins": "half opposed", "J_meV": 0.08}, {"pair": "Cr–Cr", "distance_Å": 6.74, "neighbours": 2, "spins": "opposed", "J_meV": -1.62}, {"pair": "Cr–Cr", "distance_Å": 7.15, "neighbours": 1, "spins": "opposed", "J_meV": -0.08}]}, "ground_state": {"method": "r²SCAN+U", "program": "dft", "energy_above_hull_meV_per_atom": 13, "magnetic_order": "antiferromagnetic"}, "notes_on_the_results": {"notes": ["They are fitted to E = −Σ J e·e over pairs of unit vectors, so a positive J favours parallel spins. There are 7 couplings, out to 7.2 Å, which take in those of longer bonds. The fit misses the energies by 0.04 meV per spin, where those energies span 12 meV per spin.", "All of one atom's couplings add up to: Cr +10.1 meV. In such a sum each counts as positive where it favours this order. In the model, parallel spins lie 4.2 meV per spin above this order, with the structure held.", "In the model this order is stable against every small turn, so no spiral, canting or other order lies lower.", "In a classical Monte Carlo (UppASD) it orders at 14 K, against 39 K in mean field. In one direction the order has next to no stiffness, so the Monte Carlo's figure depends much on the shape of the sample that was simulated, and isn't given as a value."]}, "run_times": {"this_property": ["r²SCAN+U single point, 14 runs (28 atoms, 24 k-points, spin-polarised): 11 to 22 s each on 16 vCPUs (Intel Xeon), summing to 3.6 min.", "r²SCAN+U single point, 2 runs (14 atoms, 48 k-points, spin-polarised): 24 to 26 s each on 4 vCPUs (Intel Xeon).", "UppASD, classical Heisenberg Monte Carlo temperature scan with the model's ground state and spin waves (4 spins and 26 couplings per cell, supercells of some thousands of spins): 14 s on 16 vCPUs (Intel Xeon).", "Together these used 65 vCPU-minutes."]}}